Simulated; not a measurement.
{"formula": "LiCa2AtO6", "space_group": "R-3", "property": "electric field gradients and quadrupole couplings", "method": {"name": "r²SCAN", "program": "dft", "known_error": "In our tests on 74 crystals, 83 quadrupole couplings of various elements lay typically 10% from the measured ones, and within 25% four times in five, though small ones can be far off."}, "notes": ["The gradients are for atoms at rest. Vzz is the tensor's principal value of largest size. A coupling is the size of eQVzz/h, for the isotope's tabulated quadrupole moment Q (Stone, IAEA, INDC(NDS)-0833, 2021).", "Spin–orbit coupling is left out, which can move the gradients at and beside At. In our tests it moved some heavy elements' by next to nothing, and Bi's in Bi₂Se₃ by over half.", "We haven't compared a gradient at At with measurement, so the known error doesn't cover it.", "The remaining notes are on the crystal's structure and ground state.", "Nearly all the compounds of At from which the hull is built are copies of like elements' compounds, so a missing competing phase is likelier than usual.", "Spin–orbit coupling, left out unless a result names it, is strong in At. In our r²SCAN tests it raised four astatides' formation energies by 0.2 eV per At atom, lowered KAtF₄'s by as much, and narrowed the astatides' gaps by up to 0.9 eV.", "The gap in r²SCAN is typically 20 to 30% too narrow, by our tests."], "values": {"sites": {"Li": {"Vzz_1e21_V_per_m2": 0.036, "asymmetry": 0.0, "Vzz_axis": "along c", "isotope": "7Li", "quadrupole_coupling_size_MHz": 0.034, "highest_NQR_line_MHz": 0.017}, "Ca": {"Vzz_1e21_V_per_m2": 4.02, "asymmetry": 0.0, "isotope": "43Ca", "quadrupole_coupling_size_MHz": 3.96, "highest_NQR_line_MHz": 0.849}, "At": {"Vzz_1e21_V_per_m2": 0.061, "asymmetry": 0.0}, "O": {"Vzz_1e21_V_per_m2": 13.2, "asymmetry": 0.11, "isotope": "17O", "quadrupole_coupling_size_MHz": 8.14, "highest_NQR_line_MHz": 2.44}}}, "structure": {"cell": {"a": 5.668, "c": 13.551}, "sites": [["Li", "3a", 0, 0, 0], ["Ca", "6c", 0, 0, 0.2575], ["At", "3b", 0, 0, 0.5], ["O", "18f", 0.0211, 0.4196, 0.2514]], "relaxed_in": "r²SCAN", "starting_structure": "a guess, made by putting other elements into another crystal's structure, with its cell estimated from like compounds, by learned potentials and a fit to DFT's volumes"}, "ground_state": {"method": "r²SCAN", "program": "dft", "energy_above_hull_meV_per_atom": 39, "magnetic_order": "none"}, "run_times": {"this_property": ["r²SCAN single point with electric field gradients (10 atoms, 7×7×7 k-mesh): 13 s on 4 vCPUs (Intel Xeon)."]}}